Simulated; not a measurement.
{"step": "BI* + H* → HI* + B*", "face": "Cu(111)", "about": "Part of a network of reactions for the thermal atomic layer deposition of Cu on itself. The slab was cut from the crystal at rev-vdW-DF2's lattice (a = 3.608 Å), and is 6.2 Å thick, with its lowest 50% of atoms held. In rev-vdW-DF2's tests of this slab with Cl, CO and an adatom, a finer k-mesh than the energies' moved an energy of adsorption by up to 0.02 eV (1.4%), a wider cell (where the site was the same) by 0.03 eV (2.2%), and more held layers by 0.04 eV (3.0%), where the percentages are of those energies' mean size.", "method": "Plane-wave PAW DFT in our DFT code. rev-vdW-DF2 made the structures and vibrations, from starts that learned potentials proposed, and r²SCAN+rVV10, optB88-vdW and RPBE are single points on those structures. optB88-vdW is close kin to rev-vdW-DF2, so their agreement shows little, and RPBE has no dispersion, so it binds large fragments too weakly. A star marks what is adsorbed. Each fragment is alone in its cell on a clean face, where a film that grows is crowded and rough. Energies are electronic, with no zero-point energy unless they say so. The slab is Cu64, with its lowest 32 atoms held, in a cell of 0.90 nm² by 22.5 Å, with a dipole correction. Its k-mesh is 2×2 shifted for structures and 4×4 shifted for energies, which are extrapolated from a Gaussian smearing of 0.2 eV. Each energy had a search for lower electronic states. rev-vdW-DF2's also tested for a magnet, and the other methods have spin only where it found one. Reactants and products are each at their lowest found, and apart, from runs that aren't among those timed here.", "search": "The learned potential PET-MAD began 36 scans and 80 guesses with the bonds half made, and refined the lowest.", "known_errors": ["Against 9 binding energies of H, O and small molecules on Ru, Rh and Ir, derived from measurements, the mean absolute error was 0.33 eV (29% of the mean size) in rev-vdW-DF2, 0.49 (43%) in r²SCAN+rVV10, 0.33 (29%) in optB88-vdW and 0.29 (25%) in RPBE. In rev-vdW-DF2, all of them were too strong. RPBE's error is mostly that of NH₃ and two alkanes, which it binds too weakly or not at all. In rev-vdW-DF2, 7 differences between them of over 0.2 eV (0.61 on average) were 25% off, and 100% had the right sign. So rev-vdW-DF2 missed our pass mark (0.2 eV and 25%, with differences under 50% off and 85% right in sign). Trends between faces are barely tested. No measured case had a halogen, a precursor or a large ligand, or was on Mo or a compound.", "A random 162 steps were searched again on PET-MAD alone, about three times as hard and from another seed. In rev-vdW-DF2 its top was over 0.1 eV lower (about 14% of a typical barrier) in 24, and that much higher in 11. Only 10 of the lower ones were converged saddles that lead to the products, and those were at most 0.5 eV lower.", "As a test of the program alone, VASP made r²SCAN+rVV10 single points on the same structures for 1099 steps of smaller fragments without spin. Its barriers differed from our DFT code's by a mean 0.004 eV (0.6% of their mean size), and by at most 0.03."], "outcome": "Its barrier is unknown, which doesn't show that the step is slow. The search with the potential found no path from these reactants to these products.", "reaction_energy_eV": {"rev-vdW-DF2": 1.9, "r²SCAN+rVV10": 1.96, "optB88-vdW": 1.89, "RPBE": 2.07, "range": "0.18 eV, 9% of their mean size (0.07 eV without RPBE)", "signs": "agree"}, "run_times": ["a search for a fragment's poses with the learned potential PET-MAD (66 atoms): 128 s on 16 vCPUs (AMD EPYC).", "a search for a step's saddles with the learned potential PET-MAD (67 atoms): 1,392 s on 16 vCPUs (AMD EPYC)."]}